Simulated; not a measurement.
{"formula": "ZnMoO4", "space_group": "P2/c", "property": "barrier to an ion's migration", "of": {"ion": "O", "charge": -2, "mechanism": "vacancy", "path": "the easiest"}, "method": {"name": "HSE06 in a supercell, on paths from nudged elastic bands in the learned potential PET-MAD", "program": "The DFT code, with UPET 0.3.1 and ASE 3.30 for the paths", "known_error": "In our tests on 21 barriers of charged defects in insulators, nearly all of them vacancies, HSE06 missed the measured one by 0.16 eV on average and was too low in 17, where r²SCAN missed by 0.13 eV."}, "notes": ["The barrier is the least energy, above the lowest form of one isolated vacancy, at which the hops that were found join into an endless path. The energy to make the vacancy, its binding to other defects, and zero-point motion are left out.", "The supercell has 48 atoms and repeats every 8.9 Å, with the crystal's lattice held. The vacancy is made by removing O²⁻, against a uniform background charge, so no polaron goes with it. The lattice is r²SCAN's, and HSE06's own could give another barrier. The potential has no notion of charge, so its own energies may be those of another charge.", "The potential's own figures come from structures that the learned potential PET-MAD relaxed and DFT didn't. The potential was trained on r²SCAN, and has no notion of charge.", "HSE06 samples the supercell's whole zone with one special k-point.", "The limiting hop is that of DFT's path, and needn't be the one that sets the potential's own barrier.", "An element's sites are numbered in the order in which the structure lists them.", "The search follows a limited number of forms and hops, and can miss a lower path.", "Fixed settings of the search for hops, unless a run says otherwise: BFGS relaxes the defect's forms to 0.015 eV/Å or for 150 steps, whichever comes first. Each hop is first relaxed halfway along, in up to 5 of the roomiest ways past the atoms in between. Only hops that may bear on a barrier, and a few more, get a band, by one of those ways. Another way gets one only if its middle lies below that band's top, so a lower way can be missed. A band starts with 5 to 9 images between its ends, and has springs of 1 eV/Å² and the improved tangent. FIRE moves it to 0.3 eV/Å or for 25 steps, and then, with its top image climbing and looser limits for the others, to 0.04 eV/Å or for 80 steps. A band that passes a resting place is split there. A top image that hasn't settled is then moved on its own, by BFGS. A hop is given up if its ends relax to other places, if over 0.12 eV/Å is left on its top image, or if an atom jumps over 2.2 Å between images. In a larger cell BFGS relaxes each form and saddle to 0.01 eV/Å or for 110 steps, with a saddle kept from moving along its band. Any band still running 120 minutes into the search is stopped, and so is any relaxation at 180 minutes.", "Fixed settings of DFT's correction of a hop: it takes up to 10 quasi-Newton steps, which start from the potential's force constants and move no atom over 0.2 Å. They end once the next is predicted to change the energy by under 0.02 eV, or 0.06 after the last that is allowed, and that change is added. A saddle whose first forces reach 0.15 eV/Å (rms) is also tested by a step off it, if any step is left. HSE06 takes its own such steps after the semilocal functional's, from that one's geometry and force constants wherever it has settled the cell.", "The remaining notes are on the crystal's structure and ground state.", "The gap in r²SCAN is typically 20 to 30% too narrow, by our tests."], "caution": "Some of these results are doubtful; see the notes after them.", "values": {"barrier_eV": 1.02, "path_crosses_the_crystal": "along c", "hops_calculated_in_DFT": [{"between": "O1 and O1", "length_Å": 2.83, "direction": "in the ac plane", "saddle_above_the_lowest_form_eV": 1.02}, {"between": "O2 and O1", "length_Å": 2.81, "saddle_above_the_lowest_form_eV": 1.14}, {"between": "O2 and O2", "length_Å": 2.72, "direction": "in the bc plane", "saddle_above_the_lowest_form_eV": 1.15}], "energy_above_the_lowest_form_eV": {"O2": 0.0, "O1": 0.29}, "neighbours_of_the_moving_ion": {"at_the_limiting_saddle": "1 Mo at 1.68 Å and 4 O at 2.50 to 2.60 Å", "nearest_other_atom_there": "Zn at 2.86 Å", "nearest_Mo_there_had_they_not_moved": "1.23 Å", "nearest_Mo_when_it_is_on_its_lattice_site": "1 at 1.78 Å"}, "by_the_learned_potential_alone": {"barrier_without_size_correction_eV": 1.01, "energies_along_the_limiting_hop_without_size_correction_eV": [0.2, 0.49, 0.88, 1.05, 0.9, 0.5, 0.21], "limiting_hop_bows_by_Å": 0.2}}, "structure": {"cell": {"a": 4.677, "b": 5.742, "c": 4.869, "beta": 90.12}, "sites": [["Zn", "2e", 0, 0.1873, 0.25], ["Mo", "2f", 0.5, 0.6898, 0.25], ["O", "4g", 0.2444, 0.1233, 0.5942], ["O", "4g", 0.2825, 0.3945, 0.0598]], "relaxed_in": "r²SCAN", "starting_structure": "a calculated one from the Materials Project"}, "ground_state": {"method": "r²SCAN", "program": "dft", "energy_above_hull_meV_per_atom": 0, "magnetic_order": "none"}, "notes_on_the_results": {"notes": ["As the potential relaxes it in this supercell, without DFT, the vacancy is lowest at O2. It is 0.20 eV higher at O1.", "The path also needs 2 other kinds of hop, with lower saddles, which this calculation left to the potential.", "The barrier isn't corrected for the strain between the defect and its periodic copies, which is often worth 0.1 eV. The potential's correction, from a cell of 288 atoms (15.1 Å), wasn't applied, since its energies shift there against each other by up to 0.19 eV, which for an anion's vacancy may come from a change of its charge in the potential, and not from strain. By a sum over point charges, the charge's interaction with its copies makes the barrier too high by about 0.9 eV divided by the static permittivity, which wasn't calculated.", "For comparison, r²SCAN by the DFT code puts the limiting saddle 1.03 eV above the same form of the vacancy, in the same supercell, where HSE06 has 1.02.", "On the vacancy as r²SCAN had relaxed it, HSE06 found forces of 0.67 eV/Å (rms), and took 2 steps, which moved atoms by up to 0.11 Å. On the saddle as r²SCAN had relaxed it, HSE06 found forces of 0.67 eV/Å (rms), and took 1 step, which moved atoms by up to 0.04 Å.", "Of 22 candidate hops, the potential has a finished band for 15. With no correction for the cell's size, it has the limiting hop's top at 1.05 eV. The lowest hops that this calculation left to the potential are one from O2 to O2, of 2.44 Å, with its top at 0.23 eV; one from O2 to O1, of 2.76 Å, at 0.59 eV; one from O2 to O2, of 2.75 Å in the ac plane, at 1.36 eV. Those with no finished band include one from O2 to O2, of 3.23 Å in the ac plane, whose roughly relaxed middle lies at 3.29 eV.", "HSE06's barrier was sought only for the easiest path. In the semilocal functional, the easiest path takes 1.03 eV, and joining hops into one network in all three directions takes 2.14 eV, by a calculation that rests partly on structures which only the potential relaxed.", "The saddle that limits the potential's easiest path in the larger cell lies there at 0.87 eV, against 1.05 eV in the supercell, so the cell's size may matter more than usual.", "In the supercell the potential has 1.05 eV for the saddle that limits its own easiest path, and on the same structures, with no atom moved, a second potential, PET-OMat, has 0.68 eV."]}, "run_times": {"this_property": ["HSE06 single point, 15 runs: from 10 s (12 atoms, 48 k-points) to 26 s (47 atoms, 1 k-point, charged cell) on 16 vCPUs (AMD EPYC), summing to 4.9 min.", "r²SCAN single point, 22 runs: from 6 s (12 atoms, 48 k-points) to 15 s (47 atoms, 1 k-point, charged cell) on 4 vCPUs (AMD EPYC), summing to 3.9 min.", "The learned potential PET-MAD, relaxations and nudged elastic bands for a vacancy's hops, then single points of the smaller cell in PET-OMat (47 atoms, at least 15 paths, minima and saddles relaxed again with 287 atoms): 21 min on 16 vCPUs (AMD EPYC).", "The learned potential PET-MAD, finite-difference Hessian to precondition DFT's steps, 5 runs (47 atoms): 29 to 38 s each on 4 vCPUs (Intel Xeon), summing to 2.7 min.", "Together these used 7.3 vCPU-hours."]}}